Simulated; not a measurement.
{"formula": "CuMg2GaSe4", "space_group": "I-42m", "property": "point defect", "of": {"defect": "Mn on Mg's site"}, "method": {"name": "HSE06 supercell at one k-point, with the atoms held where r²SCAN left them after a search in PBEsol, and corrected for its size", "program": "VASP 6.6.1, with our DFT code for the band gap and the permittivities, and pydefect 0.10.1 for the correction", "known_error": "Twelve levels of V to Ni in five semiconductors, none an oxide or halide, lay 0.2 eV too near the valence band on average and up to 0.75."}, "notes": ["Charges from +3 to −3 were calculated, in a supercell of 48 atoms whose images lie 10.8 Å apart. There, at one mean-value k-point, away from Γ, VASP relaxed 38 defect structures with PBEsol, and then, with r²SCAN, the best at each charge that the defect held. A relaxation stops, often at its first step in the second functional, once it is predicted to gain under 4 meV more in the first or 8 meV in the second, and that gain is counted. One that runs out of steps may have up to 50 meV left. The size correction (after Kumagai and Oba) uses a static permittivity of 8.4 to 8.6 by axis.", "Where Mn has a partly filled d or f shell, its levels are less sure, since its structures and spins come from semilocal functionals, and a hybrid too can misplace such a shell.", "Only the nearest neighbours are listed, so longer bonds may be left out.", "The remaining notes are on the crystal's structure and ground state.", "r²SCAN puts Cu's and Ag's filled d levels too high, so such a compound's gap is typically 0.6 to 1.1 eV too narrow, and can close."], "values": {"host_band_gap_eV": 2.21, "stable_charges": [0], "transition_levels": []}, "structure": {"cell": {"a": 5.779, "c": 11.509}, "sites": [["Cu", "2a", 0, 0, 0], ["Mg", "4d", 0, 0.5, 0.25], ["Ga", "2b", 0, 0, 0.5], ["Se", "8i", 0.2481, 0.2481, 0.3837]], "relaxed_in": "r²SCAN", "starting_structure": "a calculated one, made by putting other elements into a structure from the Materials Project or the Crystallography Open Database and relaxing it with the learned potential PET-OMat"}, "ground_state": {"method": "r²SCAN", "program": "our DFT code", "energy_above_hull_meV_per_atom": 30, "magnetic_order": "none"}, "notes_on_the_results": {"notes": ["VASP then ran HSE06 on three of the defect's structures and on the perfect cell, with the atoms held. Those are the states that were stable in r²SCAN or might become so, with any other spin that lay lowest in PBEsol but that neither of the two could hold, and the hybrid hasn't tested any other charge. The valence-band top is the perfect cell's highest level, moved by r²SCAN's step from its k-point to the true top, and the gap of 2.2 eV is HSE06's by our DFT code.", "The defect is neutral at every Fermi level, with no level found in the gap. No positive state was found to be stable in the gap (though the crossing (+1/0) lies only 0.06 eV inside the valence band). No negative state was found to be stable in the gap.", "Counting from the valence-band top, the study from r²SCAN's energies, in the same gap, has no level in the gap.", "At a charge of 0, with five unpaired electrons and 98% of the atoms' spin on one Mn, it has 4 Se at 2.54 Å, where Mg had 4 Se at 2.56 Å.", "In HSE06 some of the charge is in a band at a charge of +3, so that state is left out."]}, "run_times": {"this_property": ["Our DFT code, r²SCAN single point (8 atoms, 75 k-points): 12 s on 4 vCPUs (Intel Xeon Platinum 8488C).", "Our DFT code, HSE06 single point with band energies (8 atoms, 75 k-points, bands at 2 k-points): 62 s on 16 vCPUs (AMD EPYC).", "Our DFT code, r²SCAN single point with band energies (8 atoms, 5×5×5 k-mesh, bands at 4 k-points): 7 s on 4 vCPUs (Intel Xeon 6975P-C).", "Our DFT code, r²SCAN DFPT Γ-point phonons, permittivity and Born charges with their ground state (8 atoms, 147 k-points, further k-points of its own for the field's response): 2.2 min on 4 vCPUs (Intel Xeon 6975P-C).", "pydefect, finite-size charge corrections, 44 runs: 2 to 3 s each on 4 vCPUs (AMD EPYC), summing to 96 s.", "Its runs, timed or not, include those on the perfect crystal, and the semilocal search for the defect's structures."]}}